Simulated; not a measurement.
{"formula": "YAl2", "space_group": "Fd-3m", "property": "the elastic constants, and the bulk, shear and Young's moduli", "method": {"name": "small strains, starting from the crystal as relaxed in SCAN", "program": "VASP 6.6.1", "run_in": "SCAN", "as_run": ["VASP strained the relaxed crystal, in SCAN."], "in_general": "The cell is strained slightly along each independent direction, its atoms are relaxed, and the elastic constants are read from the stresses, in the ground state's own method and magnetic order. The moduli are Hill's means for a dense polycrystal at 0 K. They say how a perfect crystal gives at first, and nothing of when it yields or breaks. Our DFT code, VASP or ABINIT gives the forces and stresses, and our own scripts fit the constants to them. Outside our DFT code they also relax the atoms, and they correct VASP's stress for its cutoff."}, "notes": ["VASP strained the relaxed crystal, in SCAN."], "structure": {"origin_choice": 2, "cell": {"a": 7.854}, "sites": [["Y", "8a", 0.125, 0.125, 0.125], ["Al", "16d", 0.5, 0.5, 0.5]], "relaxed_in": "SCAN", "starting_structure": "a calculated one from the Materials Project"}, "values": {"bulk_modulus_in_GPa": 84, "shear_modulus_in_GPa": 64, "Young's_modulus_in_GPa": 153}, "notes_on_the_results": {"notes": ["Elastic constants in GPa (atoms relaxed under strains of about 2%): C₁₁ = 184, C₁₂ = 34.5, C₄₄ = 57.3.", "A polycrystal, by Hill's mean: bulk modulus 84.3 GPa, shear modulus 63.7 GPa, Young's modulus 153 GPa, Poisson's ratio 0.20."]}, "run_times": {"this_calculation": ["The learned potential PET-OMat, finite-difference Hessian to precondition DFT's relaxation, 2 runs (6 atoms): 11 s each on 4 vCPUs (AMD EPYC).", "VASP, SCAN relaxation in a fixed cell for the elastic constants, 2 runs (6 atoms, 12×12×12 k-mesh, 3 steps): 6.7 to 6.8 min each on 16 vCPUs (AMD EPYC).", "Together these used 3.6 vCPU-hours."]}}